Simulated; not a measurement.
{"formula": "C9H10ClNO5S", "space_group": "P-1", "property": "relaxed structure and formation energy", "method": {"name": "r²SCAN+rVV10", "program": "dft", "known_error": "On molecular and organic crystals with hydrogen in our tests, none with a Hubbard U, it put 14 formation energies 0.1 eV per atom below their measured enthalpies, and made volumes 5% too small, on average. Its competing phases and elements may have used any of our builds. Put on one zero, their energies agreed within 0.13 meV per atom in nine of ten, but about one magnetic run in fifty ended in another state."}, "notes": ["A learned potential took the relaxation's first steps, and DFT finished it. No distortion of lower symmetry was looked for, except any that an order of spins or orbitals brings, so the crystal may be unstable against one.", "The hull is built from a list of measured and predicted phases of these elements, in the same method. Most of those were relaxed by a learned potential and then loosely by DFT, which in a few left the potential's cell as it was.", "The formation energy leaves out zero-point energy, which matters with so much hydrogen.", "The cohesive energy is relative to free atoms, and not to free molecules.", "An organic compound can lie far above the hull and still keep, since its bonds change only over high barriers.", "The groups are judged by their atoms' distances, and leave out bonds to metals.", "A label such as C1 counts that element's sites, in the structure's order.", "The formation energy is relative to graphite, H₂ molecules, O₂ molecules, N₂ molecules, orthorhombic S₈ and Cl₂ molecules.", "Our list of phases has no other structure of this formula, so none was compared."], "caution": "Some of these results are doubtful; see the notes after them.", "structure": {"cell": {"a": 5.39, "b": 10.299, "c": 10.427, "alpha": 74.06, "beta": 80.21, "gamma": 83.88}, "sites": [["C", "2i", 0.0839, 0.3584, 0.399], ["C", "2i", 0.0969, 0.8734, 0.4171], ["C", "2i", 0.1004, 0.1855, 0.6107], ["C", "2i", 0.1106, 0.7073, 0.6265], ["C", "2i", 0.185, 0.4861, 0.3058], ["C", "2i", 0.1863, 0.302, 0.5184], ["C", "2i", 0.204, 0.8225, 0.5339], ["C", "2i", 0.2605, 0.8459, 0.0045], ["C", "2i", 0.3314, 0.3284, 0.9976], ["H", "2i", 0.1575, 0.9264, 0.0447], ["H", "2i", 0.183, 0.144, 0.702], ["H", "2i", 0.1593, 0.372, 0.9566], ["H", "2i", 0.1635, 0.7523, 0.0406], ["H", "2i", 0.2919, 0.2929, 0.1071], ["H", "2i", 0.2953, 0.8783, 0.8946], ["H", "2i", 0.3352, 0.3525, 0.539], ["H", "2i", 0.3567, 0.8715, 0.5527], ["H", "2i", 0.3831, 0.6334, 0.297], ["H", "2i", 0.4775, 0.4009, 0.9653], ["O", "2i", 0.0973, 0.0425, 0.2189], ["O", "2i", 0.1518, 0.5276, 0.1882], ["O", "2i", 0.3157, 0.5479, 0.3647], ["O", "2i", 0.3858, 0.0386, 0.341], ["O", "2i", 0.5, 0.7665, 0.2178], ["N", "2i", 0.2008, 0.9932, 0.319], ["S", "2i", 0.4415, 0.184, 0.9351], ["Cl", "2i", 0.253, 0.6506, 0.7698]], "relaxed_in": "r²SCAN+rVV10", "before_relaxation": {"source": "a measured one from the Crystallography Open Database", "space_group": "P-1", "cell": {"a": 5.497, "b": 10.408, "c": 10.594, "alpha": 74.09, "beta": 81.03, "gamma": 85.49}, "sites": [["C", "2i", 0.0853, 0.3581, 0.4004], ["C", "2i", 0.0923, 0.8718, 0.4164], ["C", "2i", 0.1048, 0.1877, 0.6093], ["C", "2i", 0.1102, 0.7083, 0.6221], ["C", "2i", 0.1856, 0.4844, 0.3058], ["C", "2i", 0.1893, 0.3032, 0.5167], ["C", "2i", 0.2022, 0.8225, 0.53], ["C", "2i", 0.2733, 0.8405, 0.001], ["C", "2i", 0.3286, 0.328, 0.9919], ["H", "2i", 0.1732, 0.9098, 0.0341], ["H", "2i", 0.179, 0.1509, 0.6872], ["H", "2i", 0.1797, 0.3657, 0.9529], ["H", "2i", 0.1855, 0.7568, 0.0301], ["H", "2i", 0.2896, 0.3019, 0.0888], ["H", "2i", 0.3035, 0.8688, 0.9039], ["H", "2i", 0.3226, 0.3465, 0.5328], ["H", "2i", 0.3372, 0.8657, 0.5445], ["H", "2i", 0.36, 0.629, 0.297], ["H", "2i", 0.4554, 0.3951, 0.965], ["O", "2i", 0.0922, 0.0379, 0.2193], ["O", "2i", 0.1609, 0.5198, 0.1892], ["O", "2i", 0.3082, 0.5512, 0.3637], ["O", "2i", 0.3753, 0.0394, 0.339], ["O", "2i", 0.4972, 0.7685, 0.2141], ["N", "2i", 0.194, 0.9916, 0.3181], ["S", "2i", 0.44, 0.1845, 0.9354], ["Cl", "2i", 0.2561, 0.6516, 0.7613]]}}, "values": {"formation_energy_eV_per_atom": -0.309, "energy_above_hull_meV_per_atom": 357, "cohesive_energy_eV_per_atom": 4.61, "band_gap_eV": 1.97, "gap_is_direct": true, "least_direct_gap_eV": 1.97, "density_g_per_cm3": 1.7, "volume_Å3_per_atom": 10.14, "magnetic_order": "none", "covalent_groups_of_non_metals_per_formula_unit": {"C7H4ClNO4": 1, "C2H6OS": 1}, "dimensions_of_bonding": 0, "is_polar": false, "nearest_neighbours_Å": {"H–O": 1.02, "C–H": 1.08, "C–O": 1.22, "O–N": 1.23, "C–C": 1.38, "O–S": 1.52, "C–Cl": 1.73}, "neighbours": {"C1": "3 C (2 at 1.40 and 1 at 1.50 Å)", "C2": "2 C at 1.38 and 1.39 Å and 1 N at 1.46 Å", "C3, C6 and C7": "1 H at 1.08 Å and 2 C at 1.38 to 1.40 Å (C–C–C 118 to 122°)", "C4": "2 C at 1.39 and 1.40 Å (121° apart) and 1 Cl at 1.73 Å", "C5": "2 O at 1.22 and 1.32 Å (124° apart) and 1 C at 1.50 Å", "C8 and C9": "3 H at 1.09 Å and 1 S at 1.79 Å", "H1, H2, H3, H4, H5, H6, H7, H8 and H10": "1 C at 1.08 to 1.09 Å", "H9": "1 O at 1.02 Å, facing 1 O at 1.53 Å (O–H···O 170°)", "O1 and O4": "1 N at 1.23 Å", "O2": "1 C at 1.22 Å", "O3": "1 H at 1.02 Å and 1 C at 1.32 Å", "O5": "1 S at 1.52 Å", "N": "2 O at 1.23 Å (124° apart) and 1 C at 1.46 Å", "S": "1 O at 1.52 Å and 2 C at 1.79 Å", "Cl": "1 C at 1.73 Å"}, "lowest_mixture_of_other_formulas": [{"formula": "H2O", "space_group": "R-3", "share_of_atoms": 0.333, "formation_energy_eV_per_atom": -1.067, "structure_is_from": "the Materials Project"}, {"formula": "C", "share_of_atoms": 0.296}, {"formula": "NH4Cl", "space_group": "P-43m", "share_of_atoms": 0.222, "formation_energy_eV_per_atom": -0.706, "structure_is_from": "the Materials Project"}, {"formula": "CO2", "space_group": "Pa-3", "share_of_atoms": 0.111, "formation_energy_eV_per_atom": -1.384, "structure_is_from": "the Materials Project"}, {"formula": "S", "share_of_atoms": 0.037}], "energy_above_that_mixture_meV_per_atom": 357}, "measured": ["Measured at 110 K: a = 5.497 Å, b = 10.408 Å, c = 10.594 Å, α = 74.09°, β = 81.03° and γ = 85.49° (Aitipamula et al., CrystEngComm, 2011; COD 7205317). The relaxed volume is 4.9% smaller. In the measured cell, the relaxed fractional coordinates put every atom but H within 0.10 Å of its measured place, and every H within 0.24 Å. A measured place of H is often rough, above all where it was found with X-rays, which hardly see H and put it too near the atom that it is bonded to."], "notes_on_the_results": {"notes": ["The strongest bonds, judged by their lengths, form separate C₇H₄O₄NCl and C₂H₆OS groups, and the shortest contact between those is H–O at 1.53 Å. Between atoms other than H it is O–O at 2.54 Å.", "No moments survive from a start with parallel spins.", "The band gap is direct, at the zone-boundary point k = (0.5, 0, 0.5). Here k is in the reciprocal axes of the conventional cell.", "In our tests on crystals of molecules, so narrow a gap in r²SCAN+rVV10 was typically 25 to 40% narrower than HSE06's, which may itself be too narrow."]}, "run_times": {"relaxation_and_ground_state": ["The learned potential PET-MAD, first guess at the structure, which DFT may not use (54 atoms): 72 s on 4 vCPUs (AMD EPYC).", "r²SCAN+rVV10 single point (54 atoms, 16 k-points, spin-polarised): 29 s on 16 vCPUs (Intel Xeon).", "r²SCAN+rVV10 relaxation, 3 runs (54 atoms): from 14 s (24 k-points, 2 steps) to 45 s (16 k-points, 16 steps) on 16 vCPUs (Intel Xeon), summing to 96 s.", "r²SCAN+rVV10 single point with band energies, 3 runs (54 atoms, 24 k-points): from 22 s (bands at 45 k-points) to 34 s (bands at 81 k-points) on 16 vCPUs (Intel Xeon), summing to 81 s.", "Together these used 60 vCPU-minutes."]}}